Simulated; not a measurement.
{"property": "core-level binding energies and their shifts (XPS)", "surface": "hydroxylated monoclinic ZrO₂(-111), with 4.5 bridging OH per nm²", "species": "H2O2 (hydrogen peroxide), after a reaction on the surface. It is split into HO2 (bonded to the surface's Zr) and H (bonded to the surface's O). Within the adsorbate 1 O–H bond opened. Within the slab 2 Zr–O bonds opened and 1 Zr–O bond formed.", "structure_from": "r²SCAN+rVV10 in our DFT code relaxed it, after a search with a learned potential. That search was for the whole adsorbate and met this product on the way, so other products may lie lower, and the barrier to it wasn't calculated. In that functional it lies at -1.63 eV from the clean slab and the free adsorbate.", "series": ["Core levels of the products of the adsorption of oxidants on hydroxylated monoclinic ZrO₂(-111), with 4.5 bridging OH per nm², changing the oxidant", "Core levels of the products of the adsorption of H2O2 on hydroxylated crystalline oxides, changing the oxide", "Core levels of the products of the adsorption of H2O2 on monoclinic ZrO₂(-111), changing how the surface is ended"], "slab": "The slab was cut from the bulk crystal, with 3 trilayers, of which the lowest is held. Water was split on it, at places that were sought with the learned potential PET-MAD and ranked in r²SCAN+rVV10. Its back has the same ending, which is held too. Here its cell has 14 H, 80 O and 36 Zr in all, on 1.33 nm², which makes 0.75 of the added species per nm². Every OH bridges two Zr, whereas half of those on the like face of HfO₂ are terminal, so the two differ in their sites as well as their cation.", "definition": "A binding energy is the energy that takes one electron out of that atom's core shell, with the other electrons relaxed and the nuclei held, as in the main line of an X-ray photoelectron spectrum (XPS). It counts from the clean face's vacuum level, with the substrate's own lines held where they are on the clean face, as spectra are aligned in practice. A measured spectrum counts from the sample's Fermi level, and so lies several eV lower, so it's the distances between the lines here, the substrate's included, that compare with one. A shift is this line less the other, so that a positive one is a higher binding energy. Its initial-state part is the change in the depth of the shell's Kohn–Sham level without a hole, and its final-state part is the rest, which is negative where the hole is better screened. Satellites, multiplets and vibrations are left out.", "method": "Plane-wave PAW DFT in VASP 6.6.1, in r²SCAN, HSE06 and PBEsol, all on that one structure, with a cutoff of 450 eV, real-space projectors, Gaussian smearing of 0.05 eV, the Γ point, and the Coulomb kernel cut off across the vacuum. The PAW files are H, O and Zr_sv. Each energy is the difference of two self-consistent total energies, with and without the hole (ΔSCF). The hole is spherical and has no spin, and the rest of the core is frozen. The runs have no spin. The electron leaves the slab. Our own classical correction turns the thin slab, with a hole in every cell, into a thick solid with one hole. It treats the hole as a charge in a layered dielectric (after Komsa and Pasquarello, Phys. Rev. Lett. 110, 095505, 2013), whose permittivity is the slab's own answer to a field in r²SCAN. With a hole the bands' fillings are held, with few or no empty bands, so VASP's warnings of too few bands and of their order are expected. The energy is minimised until a step gains under 3 meV, or for at most 16 steps (twice, if those still gain over 30), in PBEsol from the ground state's orbitals, and then in each other functional from the last one's. That aims at the state which grows out of the ground state, though where the hole pulls an empty level down, electrons can drift into it. Charges are Bader's, from critic2, and count the hole's own. They're only a rough guide to a shift, since a hole makes its atom's basin swell, and the border between two atoms of one element moves easily. So a species' gain of Bader electrons overstates what the hole draws from the slab, most of all where its atom is bonded to the surface. A bond here is a distance within about 0.4 Å of the sum of two covalent radii.", "scale": "The calculation gives only differences, so each functional is made to match one measured line of each element, which no shift depends on: O 1s at 539.9 eV in H2O gas (as given by Ozaki et al., 2016); Zr 3d5/2 at 178.8 eV from the Fermi level in zirconium (as given by the X-Ray Data Booklet), with HSE06 made to match r²SCAN on ZrCl4 gas instead. ", "known_errors": "Our lab check was on OH, water and small molecules on oxides, half of them on TiO₂. r²SCAN missed 14 measured shifts between two lines of one element in one sample by 0.30 eV on average, or 11% of their mean size (HSE06 by 0.31 eV and PBEsol by 0.29 eV), and by 1.1 at most, and had the right sign in 14 of the 14 of 0.2 eV or more. It missed 4 distances between lines of unlike elements by 0.34 eV on average, or 0.16% (HSE06 by 0.26 eV and PBEsol by 0.53 eV), and by 0.5 at most. That met our own marks. It had no case like this one, with such a species on this sort of substrate, so these values' errors may be larger. A transition metal's own line in a compound is less sure: r²SCAN missed 6 measured shifts of Ti, Cr, Fe and Co between gases by 0.45 eV on average, or 18% (HSE06 by 0.30 eV). The scale of Zr is set in a metallic crystal, and carries over to other materials less well. On such scales r²SCAN's binding energies of gases were off from measurements by -0.1 to +0.1 eV for Sn, -1.2 to -0.3 eV for Ti, -1.1 to -0.3 eV for Cr, +0.3 to +0.4 eV for Fe and +0.2 to +0.9 eV for Co (at most 0.3%), and no other element was tested. A distance between such a line and another element's has that error too, and shifts between like compounds should be surer. On the molecules by which we chose the PAW files, r²SCAN's shifts differed on average from those of all-electron PySCF, whose whole core relaxes, by 0.03 eV for O (2%; 8 molecules; 0.05 eV in the final-state part alone) and 0.05 eV for Zr (2%; 4 molecules; 0.05 eV in the final-state part alone). In tests on a few insulators and semiconductors, a line moved by 0.03 eV on average and 0.16 at most with the holes twice as far apart, at the same coverage (21 holes, in PBEsol); by 0.03 eV on average and 0.10 at most with a thicker slab (9 holes, in PBEsol); by 0.01 eV on average and 0.08 at most with a finer k-mesh (15 holes, in PBEsol); by 0.03 eV on average and 0.13 at most with a cutoff of 600 eV and exact projectors (9 holes, in r²SCAN). Between our thin slabs of one compound, the distance of the substrate's own lines from each other varies by up to about 0.4 eV (0.7 in SrTiO₃). No shift of a surface species from a free molecule was checked against measurements, and such a one also has the error of the face's vacuum level. The lines are for this coverage, and include the field of the species in the other cells. In three PBEsol tests outside metals, a quarter of the coverage moved a line by 0.14 to 0.37 eV, or 14 to 27% of the species' change to the vacuum level. A line also depends on its structure: bonds 0.02 Å shorter moved one molecule's Hf 4f by 0.22 eV.", "substrate": {"about": "Its own lines are of a hole on one atom near the clean slab's middle, which is only 5 Å under its outermost atoms, moved by their initial-state shifts to the mean of that element's atoms there.", "binding_energy_eV": {"Zr 3d5/2": {"r²SCAN": 186.1, "HSE06": 186.12, "PBEsol": 185.78}, "O 1s": {"r²SCAN": 534.66, "HSE06": 534.63, "PBEsol": 534.83}}, "standard_deviation_of_those_atoms'_levels_in_r²SCAN_eV": {"Zr": 0.05, "O": 0.22}, "electronic_permittivity_in_the_slab's_middle_in_r²SCAN": 4.9, "change_of_the_vacuum_level_from_the_clean_face's_in_r²SCAN_eV": -0.17}, "lines": [{"line": "O 1s", "atom": "O1", "which_is": "O in HO2, bonded to O, and to 2 Zr of the surface", "atoms_like_it_with_itself": 1, "bond_lengths_ang": {"O": [1.48], "surface Zr": [2.24, 2.77]}, "hydrogen_bonds": ["accepted from O, 1.73 Å from the H"], "height_over_the_clean_face's_outermost_heavy_atom_ang": -0.1, "doubt": "Its energy was slow to settle, probably as electrons drifted into a level that the hole pulls down. So every functional's value may include some or all of that transfer, and a measured line may be split, or lie higher. ", "binding_energy_eV": {"r²SCAN": 536.9, "HSE06": 537.02, "PBEsol": 536.99}, "shifts": [{"from": "the substrate's own line", "eV": {"r²SCAN": 2.24, "HSE06": 2.38, "PBEsol": 2.16}, "initial-state_part_in_r²SCAN_eV": 1.69, "final-state_part_in_r²SCAN_eV": 0.55}, {"from": "free H2O2's O bonded to H and O", "eV": {"r²SCAN": -3.97, "HSE06": -3.88, "PBEsol": -3.98}, "initial-state_part_in_r²SCAN_eV": -0.72, "final-state_part_in_r²SCAN_eV": -3.25}], "in_r²SCAN": {"bader_charge_without_and_with_the_hole_e": [-0.68, -0.37], "species'_gain_of_bader_electrons_with_the_hole": 0.4, "correction_for_the_hole's_images_already_included_eV": 2.33}}, {"line": "O 1s", "atom": "O2", "which_is": "O in HO2, bonded to H and O, and to Zr of the surface", "atoms_like_it_with_itself": 1, "bond_lengths_ang": {"H": [0.99], "O": [1.48], "surface Zr": [2.45]}, "hydrogen_bonds": ["donated to O, 1.77 Å from the H"], "height_over_the_clean_face's_outermost_heavy_atom_ang": 0.7, "doubt": "Its energy was slow to settle, probably as electrons drifted into a level that the hole pulls down. So every functional's value may include some or all of that transfer, and a measured line may be split, or lie higher. ", "binding_energy_eV": {"r²SCAN": 538.01, "HSE06": 538.12, "PBEsol": 538.02}, "shifts": [{"from": "the substrate's own line", "eV": {"r²SCAN": 3.34, "HSE06": 3.48, "PBEsol": 3.19}, "initial-state_part_in_r²SCAN_eV": 2.64, "final-state_part_in_r²SCAN_eV": 0.7}, {"from": "free H2O2's O bonded to H and O", "eV": {"r²SCAN": -2.87, "HSE06": -2.78, "PBEsol": -2.95}, "initial-state_part_in_r²SCAN_eV": 0.23, "final-state_part_in_r²SCAN_eV": -3.1}], "in_r²SCAN": {"bader_charge_without_and_with_the_hole_e": [-0.74, -0.52], "species'_gain_of_bader_electrons_with_the_hole": 0.41, "correction_for_the_hole's_images_already_included_eV": 2.34}}, {"line": "Zr 3d5/2", "atom": "Zr3", "which_is": "surface Zr bonded to 7 O, and to O of the species", "atoms_like_it_with_itself": 1, "bond_lengths_ang": {"O": "2.05 to 2.27", "species O": [2.77]}, "height_over_the_clean_face's_outermost_heavy_atom_ang": -1.9, "binding_energy_eV": {"r²SCAN": 186.34, "HSE06": 186.36, "PBEsol": 186.0}, "shifts": [{"from": "the substrate's own line", "eV": {"r²SCAN": 0.23, "HSE06": 0.24, "PBEsol": 0.22}, "initial-state_part_in_r²SCAN_eV": 0.16, "final-state_part_in_r²SCAN_eV": 0.07}], "in_r²SCAN": {"bader_charge_without_and_with_the_hole_e": [2.67, 2.71], "correction_for_the_hole's_images_already_included_eV": 2.16}}, {"line": "O 1s", "atom": "O4", "which_is": "surface O bonded to 2 H and Zr", "atoms_like_it_with_itself": 1, "bond_lengths_ang": {"H": [0.96, 0.99], "Zr": [2.44]}, "hydrogen_bonds": ["accepted from O, 2.24 Å from the H", "donated to O, 1.73 Å from the H"], "height_over_the_clean_face's_outermost_heavy_atom_ang": 0.7, "binding_energy_eV": {"r²SCAN": 538.59, "HSE06": 538.6, "PBEsol": 538.48}, "shifts": [{"from": "the substrate's own line", "eV": {"r²SCAN": 3.93, "HSE06": 3.97, "PBEsol": 3.65}, "initial-state_part_in_r²SCAN_eV": 1.82, "final-state_part_in_r²SCAN_eV": 2.11}], "in_r²SCAN": {"bader_charge_without_and_with_the_hole_e": [-1.31, -0.82], "correction_for_the_hole's_images_already_included_eV": 2.48}}, {"line": "Zr 3d5/2", "atom": "Zr5", "which_is": "surface Zr bonded to 6 O, and to O of the species", "atoms_like_it_with_itself": 1, "bond_lengths_ang": {"O": [2.05, 2.13, 2.16, 2.19, 2.19, 2.2], "species O": [2.24]}, "height_over_the_clean_face's_outermost_heavy_atom_ang": -1.8, "binding_energy_eV": {"r²SCAN": 186.09, "HSE06": 186.13, "PBEsol": 185.77}, "shifts": [{"from": "the substrate's own line", "eV": {"r²SCAN": -0.01, "HSE06": 0.01, "PBEsol": -0.01}, "initial-state_part_in_r²SCAN_eV": -0.08, "final-state_part_in_r²SCAN_eV": 0.07}], "in_r²SCAN": {"bader_charge_without_and_with_the_hole_e": [2.63, 2.67], "correction_for_the_hole's_images_already_included_eV": 2.17}}, {"line": "Zr 3d5/2", "atom": "Zr6", "which_is": "surface Zr bonded to 6 O, and to O of the species", "atoms_like_it_with_itself": 1, "bond_lengths_ang": {"O": [2.03, 2.13, 2.15, 2.15, 2.21, 2.35], "species O": [2.45]}, "height_over_the_clean_face's_outermost_heavy_atom_ang": -1.3, "binding_energy_eV": {"r²SCAN": 186.55, "HSE06": 186.62, "PBEsol": 186.2}, "shifts": [{"from": "the substrate's own line", "eV": {"r²SCAN": 0.44, "HSE06": 0.49, "PBEsol": 0.41}, "initial-state_part_in_r²SCAN_eV": 0.37, "final-state_part_in_r²SCAN_eV": 0.07}], "in_r²SCAN": {"bader_charge_without_and_with_the_hole_e": [2.67, 2.7], "correction_for_the_hole's_images_already_included_eV": 2.19}}, {"line": "Zr 3d5/2", "atom": "Zr7", "which_is": "surface Zr bonded to 7 O", "atoms_like_it_with_itself": 1, "bond_lengths_ang": {"O": "2.03 to 2.44"}, "height_over_the_clean_face's_outermost_heavy_atom_ang": -1.6, "binding_energy_eV": {"r²SCAN": 185.91, "HSE06": 185.92, "PBEsol": 185.62}, "shifts": [{"from": "the substrate's own line", "eV": {"r²SCAN": -0.19, "HSE06": -0.2, "PBEsol": -0.17}, "initial-state_part_in_r²SCAN_eV": -0.32, "final-state_part_in_r²SCAN_eV": 0.13}], "in_r²SCAN": {"bader_charge_without_and_with_the_hole_e": [2.65, 2.71], "correction_for_the_hole's_images_already_included_eV": 2.17}}], "agreement_of_the_functionals": {"shifts_whose_sign_they_agree_on": 8, "shifts_whose_sign_they_disagree_on": 0, "other_shifts_within_0.1_eV_of_zero_in_one_or_more": 1, "their_mean_span": "0.14 eV, or 7% of the shifts' mean size"}, "clean_face's_top_atoms'_binding_energies_in_r²SCAN_eV": ["O bonded to H and 2 Zr, 0.0 Å deep: 535.68", "O bonded to H and 2 Zr, 0.3 Å deep: 536.22", "Zr bonded to 7 O, 1.2 Å deep: 186.55", "O bonded to 3 Zr, 1.2 Å deep: 534.07", "Zr bonded to 6 O, 1.7 Å deep: 185.88", "O bonded to 4 Zr, 2.6 Å deep: 534.58", "Zr bonded to 7 O, 2.0 Å deep: 186.24", "O bonded to 3 Zr, 1.8 Å deep: 534.34", "O bonded to 3 Zr, 2.8 Å deep: 534.17"], "structure": {"about": "In Å, with z along the outward normal. The atoms with lines are numbered, and the rest of the species and the slab's nearest atoms follow.", "cell_ang": [[11.97, 0.0, 0.0], [-4.981, 11.115, 0.0], [0.0, 0.0, 22.0]], "atoms": ["O1 0.00 0.00 0.00", "O2 1.27 -0.13 0.74", "Zr3 -0.19 2.03 -1.88", "O4 -2.58 0.16 0.72", "Zr5 -0.32 -1.36 -1.76", "Zr6 2.69 0.21 -1.24", "Zr7 -3.45 -0.14 -1.54", "H 1.44 -1.09 0.59", "H -2.92 -0.46 1.37", "H -1.60 0.00 0.66", "O 1.66 -1.89 -0.98", "O -3.52 -0.58 -3.53", "O 3.72 -0.61 -2.78", "O -3.85 1.84 -1.29", "O -1.49 0.45 -1.93", "O -2.19 -1.97 -1.18", "O 1.66 2.05 -0.90", "O -4.71 -1.68 -0.83", "O 0.08 -3.37 -2.34", "O 0.99 0.21 -2.56", "O 4.15 1.77 -1.14", "O -0.72 -1.44 -3.91", "O -1.39 2.84 -0.23", "O 0.08 2.14 -4.06", "O 4.33 -0.86 -0.21", "O 0.74 4.03 -2.27", "H -1.63 2.17 0.42", "O -1.90 3.18 -2.79", "O -5.60 0.32 -2.26", "H 4.85 -0.27 0.35", "Zr 0.40 -3.27 -4.43", "Zr 2.89 3.57 -1.60"]}, "run_times": ["the ground state of a slab in VASP, in PBEsol and then r²SCAN and then HSE06, with its answer to a field (130 atoms): 2,919 s on 16 vCPUs (AMD EPYC).", "a core hole of a slab in VASP, in PBEsol and then r²SCAN and then HSE06, 7 runs (130 atoms): 1,294 to 3,000 s each on 16 vCPUs (AMD EPYC, Intel Xeon)."]}